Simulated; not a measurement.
{"film": "amorphous SiOₓ with x = 1.5", "guest": "Hf", "charge": "0", "method": "Plane-wave PAW DFT in our DFT code, at Γ, in fixed periodic cells with one added atom of the guest. Many starts were proposed by a learned potential, and r²SCAN found every structure here, with a cutoff of 330 eV, coarse grids and a held total spin. Energies are single points at those structures, with a free spin and the program's search for lower electronic states, in r²SCAN, r²SCAN+rVV10 and PBEsol at 570 eV, and in HSE06 and DD-PBE0 at 510 eV. (The cutoffs are smooth, and the program's warnings quote their upper ends, 10% higher.) Another method may prefer another site, spin or path than r²SCAN's. DD-PBE0 is PBE0 with 1/ε∞ of exact exchange, here 0.39. A full shell with a wide gap was tested for a magnetic state only in r²SCAN. There is no spin–orbit coupling, and no thermal or zero-point term. A cell's highest filled and lowest empty Kohn–Sham levels are given where they lie at the guest, shifted for its images, which can put them outside the gap.", "cells": "The film is modelled by 5 periodic cells, with no surface, which were chosen from 12 for a low energy and a wide gap. Each was built from chosen groups, with no dangling bond, by Wooten, Winer and Weaire's bond switching on our own rough springs, at a chosen 2.2 g/cm³, so its chemistry is assumed, and a deposited film has more defects. The learned potential PET-MAD-S 1.6 then relaxed each, with or without a brief anneal, and kept whichever of 60 or more local disturbances lowered it, and r²SCAN+rVV10 relaxed it to zero stress. This record uses 2 of them.", "check_against_measurements": "This film and charge haven't been checked. In the method's main check, which it missed, singly charged ions' barriers in SiO₂ and As₂Se₃ were about a quarter too low. Six looser comparisons were from 56% too low to 31% too high, and four disputed or doubtful measurements were missed by factors of 2 to 9.", "known_errors": "Cells' barriers scatter by a median 21% of their mean. A missed chain leaves a barrier too high, and a missed site too low. Searched twice as hard from another seed, 11 barriers under 2.8 eV moved by a mean of 7% (37% at worst). Higher ones are usually too high: 11 moved by a mean of 12% (39% at worst), mostly downwards. The RPA, at r²SCAN's structures, differed from 113 full shells' barriers by a mean of 4%, and VASP's r²SCAN from 14 barriers by 1%. In cells four times as large, 9 barriers at charge +1 moved by a mean of 1.4%, and 3 other saddles weren't found again. Real films have rarer and deeper traps, and other defects, than a few small cells do.", "film_alone": {"atoms_in_a_cell": {"Si": 44, "O": 66}, "density_g_per_cm3": 2.22, "r²SCAN_permittivity_at_Γ_as_a_median_of_three_cells": {"static": 4.45, "optical": 2.58}, "gap_at_Γ_eV": {"r²SCAN": 3.25, "r²SCAN+rVV10": 3.2, "PBEsol": 2.83, "HSE06": 4.02, "DD-PBE0": 5.84}}, "definitions": "A cell's barrier is the highest top on the lowest chain of hops found that takes the guest from its lowest site to a site at least 10 Å away, and counts from the lowest site. The search, in r²SCAN, pulled the guest from the low sites in many directions, ran elastic bands between some of them, converged the saddles that mattered, and relaxed to both sides of each. The other methods were run only at the first site and r²SCAN's one or two highest tops, so they can miss their own highest. It's that atom's own barrier, with no field and no other defect. The charge is the whole cell's, and the barrier has no correction for its images. The film's strain energy is that of its atoms as they stand, with the guest taken away, over the untouched film. Its lasting change compares the last site with the first, each emptied and relaxed. Two of the film's atoms count as bonded up to 0.33 Å over their covalent radii's sum, unless both are Si, Ge, B or P and they share two or more N, O or C neighbours. A bond is listed as broken or made only if their distance also changes by over 0.5 Å, and a metal's contacts with metals, Si or Ge aren't listed.", "this_charge's_mean_energy_over_the_stablest_at_mid-gap_eV": {"r²SCAN": 0.0, "HSE06": 0.0}, "methods_spread_percent_of_r²SCAN's": 32, "methods_agree_on_the_cells'_order": false, "rates": {"about": "log₁₀ of the rate a second of such a move, from each method's mean barrier, with an assumed prefactor of 10¹³ a second, no field, and the film and the charge unchanged. An error of 0.2 eV is 1.5 powers of ten at 400 °C.", "100 °C": {"r²SCAN": -33.9, "r²SCAN+rVV10": -33.1, "PBEsol": -24.7, "HSE06": -34.9, "DD-PBE0": -39.7, "r²SCAN's_slowest_and_fastest_cells": [-35.1, -32.7]}, "400 °C": {"r²SCAN": -13.0, "r²SCAN+rVV10": -12.5, "PBEsol": -7.9, "HSE06": -13.6, "DD-PBE0": -16.2, "r²SCAN's_slowest_and_fastest_cells": [-13.7, -12.3]}}, "by_cell": {"cell 1": {"search": "17 paths that a learned potential proposed, 1488 pulls (622 of them drawing together atoms of the film that had lost a bond) and 27 bands met 532 sites and 141 converged saddles, in 63,833 force calls, of which the last 9,521 gained little or nothing.", "r²SCAN": {"lowest_site": {"film's_bonds_changed": {"broken": {"Si–O": 4}, "made": {"Si–Si": 2}}, "neighbours_Å": "O 1.90, O 1.93, O 1.99, O 2.05, O 2.30, O 2.59", "cell's_moment_μB": 0, "film's_strain_energy_eV": 17.09, "atoms_within_3.6_Å_of_the_guest_xyz": "O 0.83 -0.14 -1.70; O -1.46 -1.26 -0.06; O 1.01 -1.36 1.04; O -0.71 1.84 -0.58; O 1.25 1.43 1.29; O -1.12 1.00 2.11; Si 0.03 2.18 2.15; Si 1.11 -1.84 2.56; Si -2.92 -1.64 0.48; Si 0.96 0.46 -3.22; Si -0.53 3.41 -0.32"}, "highest_top": {"distance_from_the_lowest_site_Å": 2.2, "film's_bonds_changed_since_then": {"broken": {"Si–Si": 1, "Si–O": 1}, "made": {"Si–O": 3}}, "neighbours_Å": "O 1.89, O 1.95, O 2.02, O 2.08", "cell's_moment_μB": 0, "film's_strain_energy_eV": 13.52, "atoms_within_3.6_Å_of_the_guest_xyz": "O -1.24 -1.00 -1.01; O -0.22 1.56 1.14; O 1.48 -1.09 -0.85; O 0.19 1.02 -1.81; Si 1.82 0.34 -2.02; O -2.17 -1.73 1.45; Si -2.66 -0.32 -1.72; Si 1.26 -2.31 -2.02; Si -0.93 0.57 -3.14; Si 3.12 1.49 -0.42; Si -0.07 3.09 1.70"}, "hops": [{"top_eV": 2.13, "neighbours_at_the_top_Å": "O 1.88, O 1.89, O 2.11, O 2.26, O 2.33", "next_site_eV": 0.15, "neighbours_there_Å": "O 1.91, O 1.92, O 1.97, O 2.52, Si 2.91, O 3.00", "guest_moves_Å": 1.7, "film's_largest_move_Å": 1.6, "lesser_sites_passed": 5}, {"top_eV": 2.67, "neighbours_at_the_top_Å": "O 1.92, O 1.96, O 2.19, O 2.47, Si 2.79, O 2.96", "next_site_eV": 0.43, "neighbours_there_Å": "O 1.91, O 1.92, O 2.10, O 2.47, Si 2.75", "guest_moves_Å": 2.0, "film's_largest_move_Å": 1.6}, {"top_eV": 3.02, "neighbours_at_the_top_Å": "O 1.90, O 1.94, O 2.06, O 2.24, Si 3.10", "next_site_eV": 1.37, "neighbours_there_Å": "O 1.94, O 1.97, O 2.01, O 2.07, O 2.39, Si 3.37", "guest_moves_Å": 1.8, "film's_largest_move_Å": 1.7, "lesser_sites_passed": 2}, {"top_eV": 3.56, "neighbours_at_the_top_Å": "O 1.89, O 1.95, O 2.02, O 2.08", "next_site_eV": 1.04, "neighbours_there_Å": "O 1.84, O 1.89, O 2.26, O 2.44, Si 2.72", "guest_moves_Å": 5.8, "film's_largest_move_Å": 2.0, "lesser_sites_passed": 16}, {"top_eV": 3.07, "neighbours_at_the_top_Å": "O 1.92, O 1.95, O 1.99, O 2.50, Si 2.72", "next_site_eV": 0.44, "neighbours_there_Å": "O 1.91, O 1.95, O 1.95, O 2.26, Si 2.80", "guest_moves_Å": 2.4, "film's_largest_move_Å": 2.2, "lesser_sites_passed": 7}, {"top_eV": 3.11, "neighbours_at_the_top_Å": "O 1.87, O 1.92, O 2.29, O 2.32, Si 2.61, O 2.96", "next_site_eV": 2.99, "neighbours_there_Å": "O 1.86, O 1.89, O 2.34, O 2.45, Si 2.60", "guest_moves_Å": 1.6, "film's_largest_move_Å": 1.1, "lesser_sites_passed": 1}], "film's_bonds_changed_at_the_end": {"broken": {"Si–O": 3, "Si–Si": 2}, "made": {"Si–Si": 1, "Si–O": 5}}, "lasting_change_in_the_film_eV": 6.6}}, "cell 2": {"search": "10 paths that a learned potential proposed, 511 pulls (183 of them drawing together atoms of the film that had lost a bond) and 26 bands met 366 sites and 59 converged saddles, in 32,493 force calls, of which the last 918 gained little or nothing.", "r²SCAN": {"lowest_site": {"film's_bonds_changed": {"broken": {"Si–Si": 1, "Si–O": 3}, "made": {"Si–O": 1, "Si–Si": 1}}, "neighbours_Å": "O 1.93, O 1.94, O 1.97, Si 2.56, Si 3.15", "cell's_moment_μB": 0, "highest_filled_level": {"over_the_film's_valence_edge_eV": 0.42, "share_on_the_guest": 0.02}, "film's_strain_energy_eV": 13.69, "atoms_within_3.6_Å_of_the_guest_xyz": "O -0.65 -1.81 0.18; O 1.89 -0.24 0.39; O -1.21 1.15 -1.05; Si -0.70 0.87 2.30; Si 0.67 2.74 1.40; Si -1.70 -2.44 1.22; Si 3.50 -0.32 0.43; Si -2.41 1.94 -1.78"}, "highest_top": {"distance_from_the_lowest_site_Å": 7.1, "film's_bonds_changed_since_then": {"broken": {"Si–O": 4, "Si–Si": 1}, "made": {"Si–Si": 3, "Si–O": 4}}, "neighbours_Å": "O 1.87, O 1.87, O 2.23, O 2.25, O 2.49, O 2.63", "cell's_moment_μB": 0, "film's_strain_energy_eV": 14.83, "atoms_within_3.6_Å_of_the_guest_xyz": "O -1.19 0.95 -1.09; O 0.60 1.18 1.33; O -1.87 0.19 1.19; O 1.34 0.86 -1.60; O -1.76 -1.63 -0.63; O 1.08 -2.20 0.96; Si -2.76 -0.26 -0.19; Si 2.76 0.48 -0.80; Si 2.43 -1.83 -0.02; Si -1.84 0.56 2.84; O 3.21 1.56 0.29"}, "hops": [{"top_eV": 3.01, "neighbours_at_the_top_Å": "O 1.87, O 1.94, O 2.46, Si 2.53", "next_site_eV": 0.97, "neighbours_there_Å": "O 1.93, O 1.98, O 2.33, Si 2.62, Si 2.73", "guest_moves_Å": 1.6, "film's_largest_move_Å": 1.6}, {"top_eV": 2.81, "neighbours_at_the_top_Å": "O 1.90, O 2.10, Si 2.74, Si 2.80, O 2.83, Si 2.90", "next_site_eV": 1.08, "neighbours_there_Å": "O 1.93, O 1.95, O 1.97, Si 2.61, Si 2.78", "guest_moves_Å": 1.4, "film's_largest_move_Å": 2.5, "lesser_sites_passed": 6}, {"top_eV": 3.21, "neighbours_at_the_top_Å": "O 1.91, O 2.05, O 2.10, O 2.20, O 2.43", "next_site_eV": 1.0, "neighbours_there_Å": "O 1.98, O 2.02, O 2.04, O 2.17, O 2.31", "guest_moves_Å": 3.4, "film's_largest_move_Å": 1.7, "lesser_sites_passed": 7}, {"top_eV": 2.49, "neighbours_at_the_top_Å": "O 1.84, O 2.22, O 2.24, O 2.26, O 2.26", "next_site_eV": 1.0, "neighbours_there_Å": "O 1.83, O 1.91, O 2.23, O 2.24, O 2.35, O 2.36", "guest_moves_Å": 3.2, "film's_largest_move_Å": 1.5, "lesser_sites_passed": 7}, {"neighbours_at_the_top_Å": "O 1.87, O 1.87, O 2.23, O 2.25, O 2.49, O 2.63", "next_site_eV": 0.59, "neighbours_there_Å": "O 1.84, O 1.91, O 1.98, O 2.54, O 2.59, O 2.60", "guest_moves_Å": 3.8, "film's_largest_move_Å": 5.3, "lesser_sites_passed": 6}, {"top_eV": 2.83, "neighbours_at_the_top_Å": "O 1.75, O 1.90, O 2.30, O 2.48", "next_site_eV": 1.78, "neighbours_there_Å": "O 1.75, O 1.97, O 2.29, O 2.45, O 2.49, O 2.78", "guest_moves_Å": 4.1, "film's_largest_move_Å": 5.1, "lesser_sites_passed": 3}], "film's_bonds_changed_at_the_end": {"broken": {"Si–O": 7, "Si–Si": 1}, "made": {"Si–Si": 2, "Si–O": 6}}, "lasting_change_in_the_film_eV": -3.33}}}, "doubts": ["Some of these results are doubtful; see the notes after them."], "notes_on_the_results": {"doubts": ["In cell 1 the guest leaves the film damaged, so a lower way probably exists, which may be a collective one.", "The search in cell 2 was still finding lower chains or sites near its end."]}, "run_times": ["further relaxations at one charge, in r²SCAN at the searches' cutoff, in our DFT code (111 atoms): 107 s on one H200.", "a stretch of the search for hops, in r²SCAN at the searches' cutoff, in our DFT code, 3 runs (111 atoms): 478 to 1,138 s each on one H200.", "searches for saddles and their ends with a learned potential, and not DFT, 4 runs (111 atoms): 660 to 761 s each on one shared H100.", "saddles from proposed paths, in r²SCAN at the searches' cutoff, in our DFT code (111 atoms): 360 s on one H200.", "a stretch of the search for hops, in r²SCAN at the searches' cutoff, in our DFT code, 4 runs (111 atoms): 69 to 4,243 s each on one H100.", "bands that could complete a lower chain, in r²SCAN at the searches' cutoff, in our DFT code (111 atoms): 63 s on one H100.", "single points in r²SCAN, with the search for lower states, in our DFT code, 8 runs (110 to 111 atoms): 56 to 2,208 s each on 8 vCPUs (AMD EPYC 9755).", "single points in r²SCAN, then r²SCAN+rVV10, then PBEsol, with the search for lower states, in our DFT code, 5 runs (111 atoms): 160 to 426 s each on 8 vCPUs (AMD EPYC 9755).", "single points in HSE06, then DD-PBE0, with the search for lower states, in our DFT code, 5 runs (111 atoms): 30 to 38 s each on one H100.", "relaxations of the film with the guest taken out, in r²SCAN at the searches' cutoff, in our DFT code, 2 runs (110 atoms): 483 to 537 s each on 4 vCPUs (AMD EPYC 9755).", "further relaxations at one charge, in r²SCAN at the searches' cutoff, in our DFT code (111 atoms): 146 s on one H100.", "saddles from proposed paths, in r²SCAN at the searches' cutoff, in our DFT code (111 atoms): 337 s on one H100."]}